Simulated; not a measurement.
{"formula": "As2SeS2", "space_group": "P2_1/c", "property": "point defect", "of": {"defect": "interstitial S"}, "method": {"name": "HSE06 supercell at one k-point, with the atoms held where r²SCAN+rVV10 left them after a search in PBEsol, and corrected for its size", "program": "VASP 6.6.1, with our DFT code for the band gap and the permittivities, and pydefect 0.10.1 for the correction", "known_error": "This sort of defect wasn't checked systematically, but donors' levels deeper than 0.1 eV were 0.3 eV from measured ones on average, and anion vacancies' 0.5 eV."}, "notes": ["Charges from +2 to −2 were calculated, in a supercell of 60 atoms whose images lie 9.5 Å apart. There, at one mean-value k-point, away from Γ, VASP relaxed 16 defect structures with PBEsol, and then, with r²SCAN+rVV10, the best at each charge that the defect held. A relaxation stops, often at its first step in the second functional, once it is predicted to gain under 4 meV more in the first or 8 meV in the second, and that gain is counted. One that runs out of steps may have up to 50 meV left. The size correction (after Kumagai and Oba) uses a static permittivity of 7.8 to 15.4 by axis.", "Only its likeliest places were calculated, so a lower one may have been missed. Only the nearest neighbours are listed, so longer bonds may be left out.", "The remaining notes are on the crystal's structure and ground state.", "The gap in r²SCAN+rVV10 is typically 20 to 30% too narrow, by our tests."], "caution": "Some of these results are doubtful; see the notes after them.", "values": {"host_band_gap_eV": 1.79, "stable_charges": [2, 0], "further_charges_may_be_stable": true, "transition_levels": [{"charges": "+2/0", "above_valence_band_eV": 0.1, "below_conduction_band_eV": 1.69}]}, "structure": {"cell": {"a": 4.483, "b": 9.458, "c": 11.921, "beta": 107.48}, "sites": [["As", "4e", 0.053, 0.1288, 0.2785], ["As", "4e", 0.2881, 0.673, 0.9833], ["Se", "4e", 0.1802, 0.0825, 0.6633], ["S", "4e", 0.0602, 0.7044, 0.5987], ["S", "4e", 0.3688, 0.6313, 0.3831]], "relaxed_in": "r²SCAN+rVV10", "starting_structure": "a calculated one from the Alexandria database"}, "ground_state": {"method": "r²SCAN+rVV10", "program": "our DFT code", "energy_above_hull_meV_per_atom": 20, "magnetic_order": "none"}, "notes_on_the_results": {"notes": ["VASP then ran HSE06 on four of the defect's structures and on the perfect cell, with the atoms held. Those are the states that were stable in r²SCAN or might become so, and the hybrid hasn't tested any other charge. The valence-band top is the perfect cell's highest level, moved by r²SCAN's step from its k-point to the true top, and the gap of 1.8 eV is HSE06's by our DFT code.", "As the Fermi level rises through the gap, the defect's charge goes from +2 to 0. (+2/0) lies 0.10 eV above the valence-band top and 1.69 eV below the conduction-band bottom. It takes more than one electron at once, but there the charge +1 lies 0.07 eV higher, so near that a negative U isn't shown. No negative state was found to be stable in the gap (though the crossing (0/−2) lies only 0.33 eV inside the conduction band).", "Counting from the valence-band top, the study from r²SCAN+rVV10's energies, in the same gap, has (+2/+1) at 0.14 eV; (+1/0) at 0.22 eV.", "At a charge of 0, it has 1 S at 1.98 Å and 1 As at 2.29 Å, and one As atom has moved 0.7 Å away from it. At a charge of +2, it has 1 S at 2.06 Å and 1 Se at 2.27 Å, and one As atom has moved 1.4 Å away from it.", "At a charge of −2 at least one starting structure didn't settle, or rearranged the whole cell, and is left out. That near the valence-band top, and at so high a charge, (+2/0) may not lie in the gap at all, given the error of the correction for the cell's size.", "The remaining notes are on the crystal's structure and ground state.", "The crystal lies 20 meV per atom above another structure of this formula, one from our own calculations in space group P2_1/c too but with its atoms arranged differently."]}, "run_times": {"this_property": ["Our DFT code, r²SCAN single point, 2 runs (20 atoms): 12 s (20 k-points) and 32 s (84 k-points) on 4 vCPUs (Intel Xeon 6975P-C).", "Our DFT code, r²SCAN single point with band energies, 2 runs (20 atoms, 20 k-points): 24 s (bands at 19 k-points) and 32 s (bands at 63 k-points) on 4 vCPUs.", "Our DFT code, r²SCAN single point with band energies (20 atoms, 48 k-points, bands at 4 k-points): 7 s on 16 vCPUs (AMD EPYC).", "Our DFT code, HSE06 single point with band energies (20 atoms, 45 k-points, bands at 2 k-points): 4.6 min on 32 vCPUs (AMD EPYC).", "Our DFT code, r²SCAN DFPT Γ-point phonons, permittivity and Born charges with their ground state (20 atoms, 48 k-points, further k-points of its own for the field's response): 8 s on one H100 GPU.", "pydefect, finite-size charge corrections, 17 runs: 2 to 3 s each on 4 vCPUs, summing to 37 s.", "Its runs, timed or not, include those on the perfect crystal, and the semilocal search for the defect's structures."]}}